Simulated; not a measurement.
{"material": "amorphous Ta₀.₉Hf₀.₁O₂.₄₅ on GaN", "family": "amorphous insulators on GaN and silicon carbide", "design": {"channel": "GaN", "host": "Ta", "guest": "Hf", "share": 0.1, "nitrogen": 0}, "what": "one cell of amorphous Ta₀.₉Hf₀.₁O₂.₄₅", "formula": "Hf3Ta26O71", "method": "Quenched from the melt with the learned potential PET-MAD, which also gave the vibrations, and relaxed with its cell in r²SCAN (our DFT code). The gap with vibrations is from one snapshot, so its difference from the gap at rest is noisy. A gap is at Γ. It passes over one filled level for every 20 anions, and up to as many empty ones that are spread over fewer than ten atoms. The optical permittivity is from r²SCAN in VASP.", "check_against_measurements": {"summary": "Barriers for holes were compared with 18 photoemission values from three groups, mostly of simple oxides on GaN. A change of insulator within one group's values was 0.63 eV off, against 1.03 eV for predicting no change, but among the metal oxides alone it was hardly better than predicting no change. Barriers for electrons failed the same check (1.6 eV off, no better than no change), and oxynitrides, the interface's own dipole and the other properties are unchecked.", "properties": {"barrier for holes": {"bar": "missed, with an error in a change of 0.63 eV, where 0.5 was allowed and predicting no change gives 1.03", "least_change_taken_as_resolved": "0.65 eV"}}, "failed": {"barrier for electrons": "an error in a change of 1.63 eV, against a bar of 0.50 and 1.60 for predicting no change"}}, "known_limit": "Against 12 measured cases on GaN and SiC, ten of this method's conduction edges were within about 0.8 eV, as often high as low. MgO's was about 3 eV too low, and that of an oxide of Al and Ti 1.5 eV too high. So a change in the barrier for electrons between insulators was no better than predicting none.", "caveats": ["By our own rule, a cell is partly crystallised if its cations' strongest Bragg peak is over half a perfect crystal's. Glassy ones have 0.15 to 0.4 of it, and some lie between.", "The hybrid's gaps of these glasses can miss those of real films by about 2 eV either way. Silica's is 9.9 eV against a measured 8.9 (Afanas'ev and Stesmans, 2000), and MgO's barriers on GaN are 2.3 eV for holes and 0.1 for electrons, against a measured 1.2 and 2.8 (Supardan and colleagues, 2019)."], "quench_ps": 14.1, "partly_crystallised": false, "density_g_cm3": 7.461, "optical_permittivity_zz": 4.105, "gap_ev": {"r2scan": 4.026, "hse06": 5.085, "dielectric_dependent_pbe0": 5.795, "dielectric_dependent_pbe0_with_vibrations": 5.235}, "cations": {"Hf": {"anions_around": 6.333, "median_bond_angstrom": 2.106}, "Ta": {"anions_around": 5.731, "median_bond_angstrom": 1.964}}, "largest_force_left_ev_angstrom": 0.03, "structure_from_learned_potential": {"lattice_angstrom": [[11.473, 0.0, 0.0], [0.0, 11.473, 0.0], [0.0, 0.0, 11.473]], "sites_fractional": [["O", 0.6843, 0.8303, 0.8146], ["Ta", 0.0482, 0.0422, 0.9198], ["Ta", 0.2841, 0.2977, 0.2254], ["O", 0.0238, 0.1889, 0.0174], ["Ta", 0.4096, 0.6936, 0.7057], ["O", 0.9116, 0.6285, 0.3936], ["O", 0.6716, 0.2058, 0.4297], ["Ta", 0.3856, 0.0028, 0.243], ["O", 0.3468, 0.5508, 0.9645], ["O", 0.7062, 0.0354, 0.693], ["Ta", 0.3749, 0.0563, 0.9287], ["O", 0.2252, 0.3308, 0.0798], ["O", 0.693, 0.5303, 0.524], ["O", 0.0561, 0.693, 0.936], ["O", 0.4676, 0.6185, 0.1578], ["Ta", 0.8083, 0.9671, 0.2648], ["O", 0.9807, 0.4481, 0.0043], ["O", 0.2835, 0.1357, 0.2105], ["Ta", 0.0511, 0.9217, 0.6309], ["O", 0.4273, 0.0186, 0.7776], ["O", 0.5223, 0.3388, 0.5558], ["Ta", 0.7668, 0.5423, 0.3642], ["O", 0.1276, 0.8147, 0.2442], ["O", 0.043, 0.9248, 0.0421], ["O", 0.5613, 0.6165, 0.7453], ["O", 0.4171, 0.3927, 0.1377], ["O", 0.6791, 0.9116, 0.3306], ["O", 0.7142, 0.2466, 0.0416], ["O", 0.8384, 0.3825, 0.3917], ["Ta", 0.1636, 0.2929, 0.4835], ["O", 0.2318, 0.46, 0.5341], ["O", 0.8572, 0.051, 0.9004], ["O", 0.7603, 0.0085, 0.1142], ["O", 0.1572, 0.6672, 0.4234], ["O", 0.1783, 0.3594, 0.8699], ["O", 0.8538, 0.6458, 0.7788], ["Ta", 0.1033, 0.7773, 0.0855], ["O", 0.8615, 0.0999, 0.3422], ["Ta", 0.5908, 0.9498, 0.7626], ["O", 0.2619, 0.7641, 0.0617], ["O", 0.2653, 0.6047, 0.7254], ["O", 0.1588, 0.3428, 0.3185], ["O", 0.016, 0.1659, 0.7978], ["Ta", 0.0225, 0.3153, 0.9163], ["Ta", 0.5538, 0.7809, 0.3379], ["O", 0.4696, 0.0854, 0.5423], ["O", 0.4925, 0.8461, 0.6697], ["Ta", 0.5801, 0.4764, 0.6246], ["Ta", 0.8478, 0.1508, 0.7401], ["O", 0.5401, 0.3901, 0.9395], ["Ta", 0.4073, 0.6876, 0.0125], ["O", 0.9061, 0.8413, 0.2653], ["O", 0.5826, 0.0166, 0.9291], ["Ta", 0.5094, 0.2097, 0.4442], ["O", 0.3105, 0.51, 0.3244], ["O", 0.7574, 0.5013, 0.9571], ["Ta", 0.0119, 0.651, 0.783], ["O", 0.8137, 0.519, 0.2003], ["O", 0.2115, 0.0627, 0.9121], ["O", 0.3682, 0.3949, 0.7742], ["O", 0.0587, 0.5003, 0.7487], ["O", 0.0113, 0.6507, 0.1563], ["Ta", 0.3033, 0.6013, 0.4642], ["Ta", 0.2235, 0.4371, 0.7165], ["O", 0.328, 0.752, 0.5606], ["O", 0.8733, 0.3121, 0.8405], ["Hf", 0.3556, 0.3743, 0.9576], ["O", 0.8149, 0.7054, 0.0117], ["Ta", 0.4675, 0.4931, 0.261], ["Ta", 0.7188, 0.0974, 0.9799], ["O", 0.2831, 0.1967, 0.4606], ["Hf", 0.3704, 0.9392, 0.5445], ["Ta", 0.8868, 0.5727, 0.0705], ["Ta", 0.0237, 0.7483, 0.3602], ["O", 0.699, 0.1949, 0.8311], ["O", 0.3841, 0.7583, 0.855], ["O", 0.0538, 0.7547, 0.6662], ["O", 0.4299, 0.3177, 0.3343], ["Ta", 0.8441, 0.234, 0.4469], ["O", 0.434, 0.5588, 0.5833], ["O", 0.6706, 0.4122, 0.7438], ["Ta", 0.6889, 0.3586, 0.9028], ["O", 0.6188, 0.466, 0.3111], ["O", 0.1582, 0.2984, 0.65], ["O", 0.6909, 0.6844, 0.3317], ["O", 0.0115, 0.226, 0.467], ["Hf", 0.6999, 0.6687, 0.878], ["O", 0.0109, 0.862, 0.4747], ["O", 0.3819, 0.9767, 0.0689], ["O", 0.0468, 0.9298, 0.8016], ["O", 0.9303, 0.0354, 0.6378], ["O", 0.3127, 0.949, 0.3777], ["O", 0.4565, 0.6472, 0.3804], ["O", 0.5102, 0.8633, 0.4617], ["O", 0.499, 0.0963, 0.3024], ["O", 0.4101, 0.205, 0.9617], ["O", 0.4732, 0.8539, 0.2174], ["O", 0.5667, 0.7027, 0.9796], ["O", 0.2014, 0.971, 0.6071], ["O", 0.8219, 0.2466, 0.6109]]}, "structure_after_r2scan": {"lattice_angstrom": [[11.114, -0.216, -0.198], [-0.216, 10.946, -0.588], [-0.198, -0.588, 11.704]], "sites_fractional": [["O", 0.6807, 0.8669, 0.8351], ["Ta", 0.0457, 0.0258, 0.9106], ["Ta", 0.2704, 0.2975, 0.2157], ["O", 0.0244, 0.1711, 0.0248], ["Ta", 0.4126, 0.7098, 0.7192], ["O", 0.9415, 0.6335, 0.3846], ["O", 0.6693, 0.2039, 0.4285], ["Ta", 0.3367, 0.9729, 0.2443], ["O", 0.3628, 0.5861, 0.0024], ["O", 0.7207, 0.0257, 0.6639], ["Ta", 0.3831, 0.0472, 0.9331], ["O", 0.1975, 0.338, 0.0766], ["O", 0.7113, 0.5381, 0.5378], ["O", 0.0103, 0.6713, 0.9468], ["O", 0.5395, 0.6071, 0.1949], ["Ta", 0.8068, 0.9494, 0.2378], ["O", 0.9626, 0.4373, 0.0321], ["O", 0.2636, 0.121, 0.2012], ["Ta", 0.0589, 0.8978, 0.6223], ["O", 0.4387, 0.0482, 0.7804], ["O", 0.5197, 0.3525, 0.5371], ["Ta", 0.7831, 0.5441, 0.3783], ["O", 0.1623, 0.8431, 0.2219], ["O", 0.0179, 0.9323, 0.038], ["O", 0.5641, 0.6299, 0.765], ["O", 0.4088, 0.3957, 0.1342], ["O", 0.6568, 0.8788, 0.2529], ["O", 0.7292, 0.2681, 0.0327], ["O", 0.8611, 0.3846, 0.4077], ["Ta", 0.1664, 0.2894, 0.4789], ["O", 0.2146, 0.4702, 0.5355], ["O", 0.8572, 0.0448, 0.8814], ["O", 0.7937, 0.0279, 0.1049], ["O", 0.1944, 0.6722, 0.3823], ["O", 0.1673, 0.3909, 0.8782], ["O", 0.83, 0.6669, 0.7758], ["Ta", 0.0881, 0.7876, 0.073], ["O", 0.8402, 0.0762, 0.3486], ["Ta", 0.5989, 0.9812, 0.7581], ["O", 0.2276, 0.7778, 0.0018], ["O", 0.2635, 0.6287, 0.745], ["O", 0.143, 0.3174, 0.316], ["O", 0.0351, 0.1626, 0.8103], ["Ta", 0.0324, 0.3098, 0.944], ["Ta", 0.5552, 0.7538, 0.3122], ["O", 0.478, 0.086, 0.544], ["O", 0.5045, 0.8565, 0.6626], ["Ta", 0.5902, 0.4874, 0.6277], ["Ta", 0.8553, 0.1431, 0.7358], ["O", 0.5349, 0.3829, 0.936], ["Ta", 0.4066, 0.7525, 0.0291], ["O", 0.9272, 0.8444, 0.2542], ["O", 0.5742, 0.0382, 0.954], ["Ta", 0.4998, 0.1981, 0.4336], ["O", 0.3164, 0.4665, 0.3254], ["O", 0.7522, 0.5207, 0.9502], ["Ta", 0.9925, 0.6778, 0.7796], ["O", 0.808, 0.5409, 0.2078], ["O", 0.2128, 0.0214, 0.905], ["O", 0.358, 0.4159, 0.787], ["O", 0.0443, 0.519, 0.7447], ["O", 0.0245, 0.655, 0.166], ["Ta", 0.3121, 0.5905, 0.4631], ["Ta", 0.2078, 0.4509, 0.7259], ["O", 0.3239, 0.7449, 0.5683], ["O", 0.8759, 0.3003, 0.8523], ["Hf", 0.3479, 0.3985, 0.9637], ["O", 0.8111, 0.7352, 0.0425], ["Ta", 0.4889, 0.4719, 0.2712], ["Ta", 0.7307, 0.1047, 0.9812], ["O", 0.3046, 0.211, 0.4597], ["Hf", 0.3721, 0.9336, 0.5391], ["Ta", 0.8768, 0.5833, 0.0781], ["Ta", 0.0532, 0.7488, 0.3343], ["O", 0.6854, 0.1729, 0.8226], ["O", 0.4053, 0.8076, 0.8651], ["O", 0.0333, 0.7259, 0.6297], ["O", 0.442, 0.2872, 0.3028], ["Ta", 0.8444, 0.2295, 0.4533], ["O", 0.4348, 0.5637, 0.598], ["O", 0.6663, 0.4018, 0.7389], ["Ta", 0.6858, 0.3596, 0.893], ["O", 0.6453, 0.438, 0.3212], ["O", 0.1575, 0.2986, 0.6449], ["O", 0.7006, 0.6926, 0.3767], ["O", 0.0159, 0.2012, 0.464], ["Hf", 0.6987, 0.7053, 0.8984], ["O", 0.0424, 0.8704, 0.459], ["O", 0.3856, 0.9531, 0.066], ["O", 0.0294, 0.8742, 0.8012], ["O", 0.9466, 0.0219, 0.6454], ["O", 0.2844, 0.9525, 0.3926], ["O", 0.4699, 0.6141, 0.3942], ["O", 0.4914, 0.848, 0.4302], ["O", 0.4727, 0.058, 0.3044], ["O", 0.3732, 0.2083, 0.9724], ["O", 0.4122, 0.8025, 0.2028], ["O", 0.5695, 0.7433, 0.0082], ["O", 0.2157, 0.9566, 0.6333], ["O", 0.8379, 0.2448, 0.615]]}, "run_times": ["r²SCAN and HSE06 on the channel's crystal in our DFT code (4 atoms): 11 s on 16 vCPUs (Intel Xeon).", "melt, quench and vibrations of the glass with PET-MAD, 6 runs (100 atoms): 1,590 to 1,985 s each on 4 vCPUs (AMD EPYC).", "r²SCAN relaxation of the glass in our DFT code, 6 runs (100 atoms): 165 to 435 s each on 16 vCPUs (AMD EPYC, Intel Xeon).", "levels of the glass in our DFT code, once with HSE06 and twice with dielectric-dependent PBE0, 6 runs (100 atoms): 236 to 501 s each on 16 vCPUs (AMD EPYC).", "melt and quench of the insulator on the channel with PET-MAD, 10 runs (277 atoms): 744 to 1,832 s each on 16 vCPUs (AMD EPYC, Intel Xeon).", "r²SCAN relaxation of the stack in our DFT code, 10 runs (367 atoms): 449 to 983 s each on 16 vCPUs (AMD EPYC, Intel Xeon)."]}